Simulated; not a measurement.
{"formula": "C13H11N3O3", "space_group": "Pc", "property": "Bader charges", "method": {"name": "r²SCAN+rVV10, with Bader's analysis of the density", "program": "our DFT code", "known_error": "In our tests on over 100 crystals, our DFT code's and VASP's mean charges of an element differed by 0.01 e in the median, and by about 0.3 e at most, in perchlorates, where our DFT code's match a calculation with all the electrons."}, "notes": ["Sites are numbered by element in the order of the structure's list, and are given only where an element's atoms differ by 0.05 e or more.", "A Bader charge is not an oxidation state: in a salt it's usually smaller, and in an alloy it also counts how the atoms share the space.", "Our own script averages the atoms' charges, and gives any maximum of the density on a bond between two like atoms of a non-metal or metalloid to those atoms."], "caution": "The crystal's structure or ground state is in some doubt; see the notes after the results.", "values": {"mean_charges_e": {"C": 0.15, "H": 0.17, "O": -0.76, "N": -0.48}, "charges_of_unlike_sites_e": {"C1": 0.02, "C2": 0.57, "C3": 0.0, "C4": 0.0, "C5": 0.0, "C6": -0.02, "C7": -0.04, "C8": 0.02, "C9": 0.47, "C10": -0.02, "C11": -0.02, "C12": 0.63, "C13": 0.29, "H1": 0.11, "H2": 0.05, "H3": 0.09, "H4": 0.06, "H5": 0.07, "H6": 0.07, "H7": 0.05, "H8": 0.49, "H9": 0.63, "H10": 0.08, "H11": 0.11, "O1": -0.56, "O2": -0.52, "O3": -1.21, "N1": -0.86, "N2": -0.82, "N3": 0.25}, "mean_basin_volumes_Å3": {"C": 10.2, "H": 5.6, "O": 16.8, "N": 10.7}}, "structure": {"cell": {"a": 5.001, "b": 9.683, "c": 11.512, "beta": 90.5}, "sites": [["C", "2a", 0, 0.0014, 0], ["C", "2a", 0.0267, 0.4489, 0.5053], ["C", "2a", 0.0557, 0.4796, 0.1125], ["C", "2a", 0.0919, 0.1801, 0.8569], ["C", "2a", 0.1941, 0.0553, 0.0718], ["C", "2a", 0.1956, 0.3385, 0.4805], ["C", "2a", 0.2613, 0.4797, 0.689], ["C", "2a", 0.2902, 0.2323, 0.9272], ["C", "2a", 0.3448, 0.1709, 0.0359], ["C", "2a", 0.3965, 0.3009, 0.558], ["C", "2a", 0.4322, 0.3723, 0.6621], ["C", "2a", 0.8817, 0.3678, 0.1443], ["C", "2a", 0.9483, 0.0637, 0.8924], ["H", "2a", 0.049, 0.2272, 0.7736], ["H", "2a", 0.1668, 0.282, 0.4001], ["H", "2a", 0.2391, 0.0073, 0.1547], ["H", "2a", 0.285, 0.4647, 0.2704], ["H", "2a", 0.4015, 0.3218, 0.8998], ["H", "2a", 0.5262, 0.2155, 0.5361], ["H", "2a", 0.5926, 0.3432, 0.7209], ["H", "2a", 0.569, 0.176, 0.1878], ["H", "2a", 0.7385, 0.4374, 0.9607], ["H", "2a", 0.9066, 0.3217, 0.2304], ["H", "2a", 0.8876, 0.0884, 0.5262], ["O", "2a", 0.645, 0.1051, 0.3416], ["O", "2a", 0.694, 0.0699, 0.7257], ["O", "2a", 0.8396, 0.4846, 0.4265], ["N", "2a", 0.538, 0.2209, 0.108], ["N", "2a", 0.6971, 0.325, 0.0735], ["N", "2a", 0.7521, -0.0077, 0.3163]], "relaxed_in": "r²SCAN+rVV10", "starting_structure": "a measured one from the Crystallography Open Database"}, "ground_state": {"method": "r²SCAN+rVV10", "program": "our DFT code", "energy_above_hull_meV_per_atom": 341, "magnetic_order": "none"}, "notes_on_the_results": {"notes": ["The remaining notes are on the crystal's structure and ground state.", "Its volume ends 8% smaller than in the measured structure from which it began. The calculation leaves out thermal and zero-point expansion.", "In our tests on crystals of molecules, so narrow a gap in r²SCAN+rVV10 was typically 25 to 40% narrower than HSE06's, which may itself be too narrow."]}, "run_times": {"this_property": ["Our DFT code, r²SCAN+rVV10 single point with Bader charges (60 atoms, 72 k-points): 40 s on 16 vCPUs (AMD EPYC)."]}}